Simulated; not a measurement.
{"film": "amorphous SiOCN with 11% H", "gas": "H₂S", "bond": "Si–C", "reaction": "Si–C + H₂S → Si–SH + H–C", "method": "Plane-wave PAW DFT in VASP 6.6.1, at Γ, in fixed periodic cells with one molecule and no spin. The learned potential PET-MAD, with D3(BJ), proposed paths from each bond's roomiest sides, chose the bonds that DFT repeats, and chose the optimiser's steps. r²SCAN+rVV10 converged every minimum and saddle on its own forces at 400 eV, and relaxed down both sides of each saddle. Vibrations, and the energies that an outcome or a doubt quotes, are also at those settings. The other energies are single points at those structures, at 600 eV and with harder PAW datasets for most non-metals, in r²SCAN+rVV10, r²SCAN, rev-vdW-DF2 and PBE0-D3(BJ), of which the last three may prefer other structures. The top and the products were also tried as a triplet and with opposed spins, in r²SCAN+rVV10.", "cells": "The film is modelled by 5 periodic cells, with no surface, which were chosen from 12 for a low energy and a wide gap. Each was built from chosen groups, with no dangling bond, by Wooten, Winer and Weaire's bond switching on our own rough springs, at a chosen 2.25 g/cm³, so its chemistry is assumed, and a deposited film has more defects. The learned potential PET-MAD-S 1.6 then relaxed each, with or without a brief anneal, and kept whichever of 40 or more local disturbances lowered it, and r²SCAN+rVV10 relaxed it to zero stress. This record uses 3 of them, with their atoms relaxed again in VASP.", "atoms_in_a_cell": {"Si": 40, "O": 40, "N": 18, "C": 10, "H": 14}, "check_against_measurements": "These reactions missed our check against the literature, which is thin, and covers only H₂O and H₂ at Si–O, Ge–O, Si–Si and Si–N. With zero-point energies, r²SCAN+rVV10's lowest energies of reaction were 0.5 to 1.6 eV under four measured enthalpies, in silica, a sodium silicate and amorphous silicon, with one sign right. That mean error of 1.1 eV, or 530% of their size, misses both our first mark of 35% and the looser 0.3 eV that replaced it. Looking afterwards, we found each measured value between our lowest and typical ones, so these quickly made cells' most strained bonds are probably weaker than those that such measurements see. Only two of three measured orders were right, as H₂ came out harder to free from silicon than from its nitride. Two barriers met their mark of 25% on average, which says little: H₂'s release from silicon was 36% too high, and SiO₂'s typical barrier for H₂O matched a value that a model only extrapolates from the growth of cracks.", "known_errors": "In 14 such reactions of small molecules, all four functionals put the top too low against CCSD(T), by 0.16 to 0.23 eV on average (12 to 18%). So their agreement doesn't bound the error, and a rate may be 10³ to 10⁴ times too high at 25 °C, though tunnelling would raise the true one. Their energies of reaction were 0.03 to 0.05 eV off (4 to 8%). At 26 bonds in films, none of them a sulphide or selenide, our second DFT code agreed in r²SCAN+rVV10 to about 0.01 eV (1 to 2%). So did a 2×2×2 mesh, but for In₂O₃ and silicon's Si–Si, where it was 0.05 to 0.08 eV higher (3 to 13%). The search can miss the molecule's lowest pose near a bond, which leaves a barrier too low. The rest is by the learned potential. In a cell twice as wide, tops moved by 0.05 eV on average (3%) and products by 0.08 eV (13%), mostly down. The choice of random bonds leaves a typical value unsure by about 0.2 eV (11% of a top, and 27% of an energy of reaction), and a lowest value depends on these cells' few most strained bonds. In eight cases of silicon's compounds with no metal, a search with twice the effort moved no lowest or median top or energy of reaction by over 0.07 eV (7% of their mean size).", "definitions": "The molecule H–Y splits across one of the film's bonds M–X, to give M–Y and X–H. Here M is Si, X is C, and Y is the molecule's S. Energies over the free gas include the strain of making room in a cell of fixed volume, which a surface would spare, and which can outweigh the bonds' own energies in a dense film or for a large molecule. The molecule reacts alone, inside the film. A second molecule, a surface, a charge or a radical can lower the barrier greatly. Other reactions, as where H goes to an atom that isn't bonded to M, weren't searched, and may be easier or end lower. These products too may lie lower once they have moved further apart. The top is the path's highest saddle, and the barrier counts from the lowest minimum found before it, which is usually the intact molecule near the bond or bound to M. Its way through the film to that minimum isn't included, and may be the slower step. The potential also proposed other forms of the molecule and of the products near the path's two ends, and the ways between those and the path weren't followed. The energy of reaction is that of the products' lowest form found. Where the film relaxed lower once the gas was taken away, energies count from that. Rates are for one bond, by harmonic transition-state theory, with no tunnelling or back reaction. Only the molecule, M, X and X's own H vibrate, none more softly than 60 cm⁻¹. A prefactor goes with the barrier as given, and so holds the zero-point term. The rate at 1 bar is the rate once there times the chance that a molecule is there, in equilibrium with an ideal gas, and free energies have each gas at 1 bar. The film needn't last at these temperatures.", "search": "The cells have 90 such bonds. The potential searched 24 at random, and 24 more whose tops or products were their cell's lowest in a quicker look at the rest. At the random ones it found a saddle at 15, products that didn't last at 6, other bonds reacting too or instead at 2 and no path at 1. Those counts aren't DFT's.", "summary_eV": {"the lowest top over the free gas": {"r²SCAN+rVV10": 1.19, "r²SCAN": 1.52, "rev-vdW-DF2": 1.32, "PBE0-D3(BJ)": 1.14, "note": "With the gas taken from the path's start, the film relaxes to a form 0.72 eV over its first, so energies over the bare film may be too high by as much, and the barrier off by as much."}, "the barrier at the bond with the lowest top": {"r²SCAN+rVV10": 1.83, "r²SCAN": 1.83, "rev-vdW-DF2": 1.95, "PBE0-D3(BJ)": 1.81, "note": "With the gas taken from the path's start, the film relaxes to a form 0.72 eV over its first, so energies over the bare film may be too high by as much, and the barrier off by as much."}, "the lowest energy of reaction": {"r²SCAN+rVV10": -2.49, "r²SCAN": -2.16, "rev-vdW-DF2": -2.02, "PBE0-D3(BJ)": -2.7, "note": "With the gas taken from the path's start, the film relaxes to a form 0.72 eV over its first, so energies over the bare film may be too high by as much, and the barrier off by as much."}, "a typical top over the free gas": {"r²SCAN+rVV10": 2.46, "r²SCAN": 2.82, "rev-vdW-DF2": 2.49, "PBE0-D3(BJ)": 2.4, "note": "It's over 3 bonds. The potential found a path of this reaction's own at only 15 of 24 random bonds."}, "a typical barrier": {"r²SCAN+rVV10": 2.67, "r²SCAN": 2.69, "rev-vdW-DF2": 2.65, "PBE0-D3(BJ)": 2.66, "note": "It's over 3 bonds. The potential found a path of this reaction's own at only 15 of 24 random bonds."}, "a typical energy of reaction": {"r²SCAN+rVV10": 0.69, "r²SCAN": 1.04, "rev-vdW-DF2": 0.81, "PBE0-D3(BJ)": 0.52, "note": "It's over 3 bonds. The potential found a path of this reaction's own at only 15 of 24 random bonds."}}, "methods_agree_on": {"the sign of the lowest energy of reaction": true, "the sign of a typical energy of reaction": true, "the order of the bonds' tops": true, "the order of their energies of reaction": true}, "bonds": [{"cell": 1, "atoms_M_and_X": [24, 99], "chosen_for": "being typical", "outcome": "The path has one saddle.", "over_the_free_gas_and_the_bare_film_eV": {"before the top": {"r²SCAN+rVV10": -0.43, "r²SCAN": -0.1, "rev-vdW-DF2": -0.37, "PBE0-D3(BJ)": -0.47}, "top": {"r²SCAN+rVV10": 2.41, "r²SCAN": 2.75, "rev-vdW-DF2": 2.42, "PBE0-D3(BJ)": 2.29}, "products": {"r²SCAN+rVV10": 0.8, "r²SCAN": 1.11, "rev-vdW-DF2": 0.92, "PBE0-D3(BJ)": 0.56}}, "barrier_eV": {"r²SCAN+rVV10": 2.84, "r²SCAN": 2.85, "rev-vdW-DF2": 2.79, "PBE0-D3(BJ)": 2.75}, "r²SCAN+rVV10": {"zero-point_energies_to_add_eV": {"before the top": 0.08, "top": 0.01, "products": 0.19}, "top's_imaginary_wavenumber_with_the_rest_of_the_film_held_per_cm": 332, "bare_film": {"M's_neighbours_Å": "O 1.64, O 1.66, N 1.80, C 1.88", "X's_neighbours_Å": "Si 1.84, Si 1.88, Si 1.95, Si 1.97", "angles_at_X_from_M_degrees": [105, 111, 122], "distances_Å": {"M–X": 1.88}, "Bader_charges": {"M": 3.06, "X": -2.73}, "gap_at_Γ_eV": {"r²SCAN+rVV10": 4.89, "PBE0-D3(BJ)": 6.67}}, "before the top": {"distances_Å": {"M–X": 1.88, "M–Y": 5.98, "Y–H": 1.34, "X–H": 4.77}, "Bader_charges": {"M": 3.06, "X": -2.73, "Y": 0.09, "H": -0.03}, "Y's_neighbours_Å": "H 1.34, H 1.34", "gap_at_Γ_eV": {"r²SCAN+rVV10": 4.81, "PBE0-D3(BJ)": 6.51}}, "top": {"distances_Å": {"M–X": 2.14, "M–Y": 2.44, "Y–H": 1.81, "X–H": 1.23}, "Bader_charges": {"M": 2.99, "X": -2.37, "Y": -0.47, "H": 0.18}, "gap_at_Γ_eV": {"r²SCAN+rVV10": 3.46, "PBE0-D3(BJ)": 5.02}}, "products": {"distances_Å": {"M–X": 2.85, "M–Y": 2.13, "Y–H": 2.78, "X–H": 1.09}, "Bader_charges": {"M": 3.04, "X": -2.13, "Y": -0.61, "H": 0.07}, "Y's_neighbours_Å": "H 1.34, Si 2.13", "gap_at_Γ_eV": {"r²SCAN+rVV10": 4.65, "PBE0-D3(BJ)": 6.33}}, "atoms_about_M_at_the_top_Å": "Si(M) 0.00 0.00 0.00; O 0.27 1.12 -1.19; O -1.18 -1.10 -0.53; N 1.27 -1.25 0.21; H(H) -0.28 1.58 1.01; C(X) -1.47 1.28 0.90; S(Y) 1.48 1.36 1.39; Si 1.56 0.98 -2.18; Si -0.86 -2.69 -0.76; H 1.14 0.85 2.58; Si -2.04 0.18 2.25; Si -3.08 1.67 -0.15; O -3.24 -0.77 1.74; Si -1.07 3.24 1.60; H 0.45 3.84 -0.20; O -2.68 2.69 -1.36; C -0.59 4.13 0.03; O -0.17 3.28 2.93; N -2.73 1.32 3.30; N -4.14 2.49 0.93", "rates": {"25 °C": {"log10_prefactor_per_s": 13.1, "log10_rate_once_there_per_s": -34.9, "log10_rate_at_1_bar_per_s": -36.4, "its_range_over_the_methods": [-42.1, -34.3], "free_energy_of_reaction_eV": 1.48}, "400 °C": {"log10_prefactor_per_s": 12.4, "log10_rate_once_there_per_s": -8.9, "log10_rate_at_1_bar_per_s": -13.5, "its_range_over_the_methods": [-16.0, -12.6], "free_energy_of_reaction_eV": 2.15}, "900 °C": {"log10_prefactor_per_s": 12.2, "log10_rate_once_there_per_s": 0.0, "log10_rate_at_1_bar_per_s": -5.5, "its_range_over_the_methods": [-7.0, -5.0], "free_energy_of_reaction_eV": 3.01}}}}, {"cell": 2, "atoms_M_and_X": [5, 108], "chosen_for": "being typical", "outcome": "The path has one saddle. The barrier counts from another minimum of the molecule's, which lies 0.16 eV under the path's start. The products' lowest form is 0.10 eV under the path's own end.", "over_the_free_gas_and_the_bare_film_eV": {"before the top": {"r²SCAN+rVV10": 0.43, "r²SCAN": 0.8, "rev-vdW-DF2": 0.52, "PBE0-D3(BJ)": 0.37}, "top": {"r²SCAN+rVV10": 2.41, "r²SCAN": 2.79, "rev-vdW-DF2": 2.45, "PBE0-D3(BJ)": 2.4}, "products": {"r²SCAN+rVV10": 1.23, "r²SCAN": 1.59, "rev-vdW-DF2": 1.37, "PBE0-D3(BJ)": 1.05}}, "barrier_eV": {"r²SCAN+rVV10": 1.98, "r²SCAN": 1.99, "rev-vdW-DF2": 1.93, "PBE0-D3(BJ)": 2.03}, "r²SCAN+rVV10": {"zero-point_energies_to_add_eV": {"before the top": 0.11, "top": -0.01, "products": 0.2}, "top's_imaginary_wavenumber_with_the_rest_of_the_film_held_per_cm": 774, "bare_film": {"M's_neighbours_Å": "O 1.61, O 1.63, N 1.77, C 1.88", "X's_neighbours_Å": "H 1.10, H 1.10, Si 1.87, Si 1.88", "angles_at_X_from_M_degrees": [106, 106, 129], "distances_Å": {"M–X": 1.88}, "Bader_charges": {"M": 3.11, "X": -1.49}, "gap_at_Γ_eV": {"r²SCAN+rVV10": 4.34, "PBE0-D3(BJ)": 6.04}}, "before the top": {"distances_Å": {"M–X": 1.89, "M–Y": 3.48, "Y–H": 1.33, "X–H": 4.13}, "Bader_charges": {"M": 3.1, "X": -1.48, "Y": 0.09, "H": -0.02}, "Y's_neighbours_Å": "H 1.33, H 1.34", "gap_at_Γ_eV": {"r²SCAN+rVV10": 4.1, "PBE0-D3(BJ)": 5.73}}, "top": {"distances_Å": {"M–X": 2.19, "M–Y": 2.62, "Y–H": 1.74, "X–H": 1.28}, "Bader_charges": {"M": 3.04, "X": -1.25, "Y": -0.42, "H": 0.22}, "gap_at_Γ_eV": {"r²SCAN+rVV10": 3.66, "PBE0-D3(BJ)": 5.21}}, "products": {"distances_Å": {"M–X": 2.81, "M–Y": 2.2, "Y–H": 2.74, "X–H": 1.09}, "Bader_charges": {"M": 3.04, "X": -0.72, "Y": -0.58, "H": -0.07}, "Y's_neighbours_Å": "H 1.34, Si 2.20", "gap_at_Γ_eV": {"r²SCAN+rVV10": 4.17, "PBE0-D3(BJ)": 5.88}}, "atoms_about_M_at_the_top_Å": "Si(M) 0.00 0.00 0.00; O 1.48 -0.62 -0.03; O 0.14 1.40 0.81; N -1.25 -0.77 1.03; H(H) 0.04 -0.07 -1.88; C(X) -0.83 -1.00 -1.77; H -1.18 -1.71 -1.01; S(Y) 0.80 1.49 -2.00; H -1.71 -0.48 -2.14; Si -2.76 0.06 1.08; O 0.62 -0.84 2.78; H -0.43 1.93 -2.30; Si -0.10 -2.17 -3.04; O 0.17 -3.56 -2.23; O 1.33 -1.67 -3.68; O -0.22 0.10 -4.63; H -1.16 2.69 -3.78; O -1.17 -2.47 -4.24", "rates": {"25 °C": {"log10_prefactor_per_s": 14.6, "log10_rate_once_there_per_s": -18.9, "log10_rate_at_1_bar_per_s": -35.9, "its_range_over_the_methods": [-42.3, -35.7], "free_energy_of_reaction_eV": 1.91}, "400 °C": {"log10_prefactor_per_s": 13.7, "log10_rate_once_there_per_s": -1.1, "log10_rate_at_1_bar_per_s": -13.1, "its_range_over_the_methods": [-16.0, -13.1], "free_energy_of_reaction_eV": 2.55}, "900 °C": {"log10_prefactor_per_s": 13.4, "log10_rate_once_there_per_s": 4.9, "log10_rate_at_1_bar_per_s": -5.2, "its_range_over_the_methods": [-6.8, -5.1], "free_energy_of_reaction_eV": 3.36}}}}, {"cell": 2, "atoms_M_and_X": [6, 105], "chosen_for": "being typical", "no_result": "r²SCAN+rVV10 gave no result here. The search hadn't ended after 240 DFT calculations."}, {"cell": 2, "atoms_M_and_X": [26, 96], "chosen_for": "a low top", "outcome": "The path has 2 saddles.", "over_the_free_gas_and_the_bare_film_eV": {"before the top": {"r²SCAN+rVV10": -0.57, "r²SCAN": -0.25, "rev-vdW-DF2": -0.55, "PBE0-D3(BJ)": -0.63}, "top": {"r²SCAN+rVV10": 1.39, "r²SCAN": 1.73, "rev-vdW-DF2": 1.37, "PBE0-D3(BJ)": 1.4}, "products": {"r²SCAN+rVV10": 0.28, "r²SCAN": 0.57, "rev-vdW-DF2": 0.42, "PBE0-D3(BJ)": 0.16}}, "barrier_eV": {"r²SCAN+rVV10": 1.95, "r²SCAN": 1.98, "rev-vdW-DF2": 1.92, "PBE0-D3(BJ)": 2.03}, "r²SCAN+rVV10": {"zero-point_energies_to_add_eV": {"before the top": 0.05, "top": -0.01, "products": 0.17}, "top's_imaginary_wavenumber_with_the_rest_of_the_film_held_per_cm": 370, "each_step's_start,_saddle_and_end_over_the_path's_start,_at_the_search's_settings,_eV": [[0.0, 1.96, 1.34], [1.34, 1.73, 0.84]], "bare_film": {"M's_neighbours_Å": "O 1.62, N 1.77, C 1.84, C 2.03", "X's_neighbours_Å": "Si 1.85, Si 1.89, Si 1.96, Si 2.03", "angles_at_X_from_M_degrees": [99, 115, 116], "distances_Å": {"M–X": 2.03}, "Bader_charges": {"M": 2.93, "X": -2.69}, "gap_at_Γ_eV": {"r²SCAN+rVV10": 4.34, "PBE0-D3(BJ)": 6.04}}, "before the top": {"distances_Å": {"M–X": 2.02, "M–Y": 4.05, "Y–H": 1.34, "X–H": 3.7}, "Bader_charges": {"M": 2.93, "X": -2.69, "Y": -0.03, "H": 0.03}, "Y's_neighbours_Å": "H 1.34, H 1.34", "gap_at_Γ_eV": {"r²SCAN+rVV10": 4.36, "PBE0-D3(BJ)": 6.04}}, "top": {"distances_Å": {"M–X": 2.38, "M–Y": 3.31, "Y–H": 2.04, "X–H": 1.28}, "Bader_charges": {"M": 2.86, "X": -2.34, "Y": -0.52, "H": 0.21}, "gap_at_Γ_eV": {"r²SCAN+rVV10": 2.68, "PBE0-D3(BJ)": 4.16}}, "products": {"distances_Å": {"M–X": 3.42, "M–Y": 2.18, "Y–H": 3.45, "X–H": 1.09}, "Bader_charges": {"M": 2.9, "X": -2.19, "Y": -0.59, "H": 0.09}, "Y's_neighbours_Å": "H 1.34, Si 2.18", "gap_at_Γ_eV": {"r²SCAN+rVV10": 3.99, "PBE0-D3(BJ)": 5.66}}, "atoms_about_M_at_the_top_Å": "Si(M) 0.00 0.00 0.00; O -0.37 -0.48 1.48; N -1.39 0.80 -0.56; C 1.40 0.99 -0.61; H(H) 1.20 -1.77 0.27; H 1.01 1.98 -0.82; C(X) 0.55 -2.19 -0.75; H 2.23 1.03 0.11; Si -1.56 -1.42 2.08; Si -1.98 0.57 -2.16; Si 2.15 0.17 -2.09; Si -0.27 -1.84 -2.45; S(Y) 2.58 -1.24 1.67; O 3.00 -1.01 -1.31; C 0.94 -0.71 -3.29; H 1.81 -1.19 2.77; Si -0.24 -3.68 0.14; Si 2.41 -2.57 -1.29; O 0.96 -4.10 1.15; N -0.62 -3.36 -3.24; N 3.22 -3.73 -0.23; H 5.28 -0.80 1.27; H 3.73 -3.32 2.73", "rates": {"25 °C": {"log10_prefactor_per_s": 12.9, "log10_rate_once_there_per_s": -20.1, "log10_rate_at_1_bar_per_s": -20.1, "its_range_over_the_methods": [-24.2, -19.5], "free_energy_of_reaction_eV": 0.94}, "400 °C": {"log10_prefactor_per_s": 12.2, "log10_rate_once_there_per_s": -2.4, "log10_rate_at_1_bar_per_s": -5.3, "its_range_over_the_methods": [-7.9, -5.2], "free_energy_of_reaction_eV": 1.58}, "900 °C": {"log10_prefactor_per_s": 12.0, "log10_rate_once_there_per_s": 3.6, "log10_rate_at_1_bar_per_s": -0.6, "its_range_over_the_methods": [-2.1, -0.6], "free_energy_of_reaction_eV": 2.41}}}}, {"cell": 3, "atoms_M_and_X": [14, 105], "chosen_for": "being typical", "outcome": "The path has one saddle.", "over_the_free_gas_and_the_bare_film_eV": {"before the top": {"r²SCAN+rVV10": -0.64, "r²SCAN": -0.32, "rev-vdW-DF2": -0.63, "PBE0-D3(BJ)": -0.67}, "top": {"r²SCAN+rVV10": 2.56, "r²SCAN": 2.91, "rev-vdW-DF2": 2.6, "PBE0-D3(BJ)": 2.53}, "products": {"r²SCAN+rVV10": 0.04, "r²SCAN": 0.43, "rev-vdW-DF2": 0.14, "PBE0-D3(BJ)": -0.04}}, "barrier_eV": {"r²SCAN+rVV10": 3.2, "r²SCAN": 3.22, "rev-vdW-DF2": 3.24, "PBE0-D3(BJ)": 3.19}, "r²SCAN+rVV10": {"zero-point_energies_to_add_eV": {"before the top": 0.05, "top": 0.05, "products": 0.19}, "top's_imaginary_wavenumber_with_the_rest_of_the_film_held_per_cm": 76, "bare_film": {"M's_neighbours_Å": "O 1.65, O 1.66, N 1.71, C 1.86", "X's_neighbours_Å": "H 1.09, H 1.10, Si 1.84, Si 1.86", "angles_at_X_from_M_degrees": [109, 110, 112], "distances_Å": {"M–X": 1.86}, "Bader_charges": {"M": 3.12, "X": -1.48}, "gap_at_Γ_eV": {"r²SCAN+rVV10": 4.68, "PBE0-D3(BJ)": 6.46}}, "before the top": {"distances_Å": {"M–X": 1.86, "M–Y": 3.95, "Y–H": 1.34, "X–H": 5.8}, "Bader_charges": {"M": 3.12, "X": -1.48, "Y": 0.03, "H": -0.01}, "Y's_neighbours_Å": "H 1.34, H 1.35", "gap_at_Γ_eV": {"r²SCAN+rVV10": 4.6, "PBE0-D3(BJ)": 6.25}}, "top": {"distances_Å": {"M–X": 2.21, "M–Y": 2.64, "Y–H": 2.13, "X–H": 1.18}, "Bader_charges": {"M": 3.08, "X": -1.14, "Y": -0.53, "H": 0.12}, "gap_at_Γ_eV": {"r²SCAN+rVV10": 3.48, "PBE0-D3(BJ)": 5.03}}, "products": {"distances_Å": {"M–X": 3.23, "M–Y": 2.09, "Y–H": 4.72, "X–H": 1.09}, "Bader_charges": {"M": 3.1, "X": -0.75, "Y": -0.68, "H": 0.04}, "Y's_neighbours_Å": "H 1.34, Si 2.09", "gap_at_Γ_eV": {"r²SCAN+rVV10": 4.52, "PBE0-D3(BJ)": 6.18}}, "atoms_about_M_at_the_top_Å": "Si(M) 0.00 0.00 0.00; O 0.74 -1.26 -0.65; N -0.29 1.65 0.05; O 0.17 -0.06 1.68; H(H) -1.39 -0.51 -1.09; H -1.49 -1.37 0.74; C(X) -1.96 -0.99 -0.18; H -0.30 2.14 -0.84; S(Y) -0.17 0.34 -2.62; Si -1.19 2.40 1.33; H -2.24 -1.92 -0.71; Si -3.32 0.18 0.21; H -0.92 1.40 -2.96; O -3.61 1.07 -1.17; H -2.68 -1.08 -3.13", "rates": {"25 °C": {"log10_prefactor_per_s": 11.7, "log10_rate_once_there_per_s": -42.4, "log10_rate_at_1_bar_per_s": -42.4, "its_range_over_the_methods": [-45.2, -42.3], "free_energy_of_reaction_eV": 0.7}, "400 °C": {"log10_prefactor_per_s": 11.5, "log10_rate_once_there_per_s": -12.4, "log10_rate_at_1_bar_per_s": -14.7, "its_range_over_the_methods": [-17.2, -14.4], "free_energy_of_reaction_eV": 1.32}, "900 °C": {"log10_prefactor_per_s": 11.5, "log10_rate_once_there_per_s": -2.3, "log10_rate_at_1_bar_per_s": -6.1, "its_range_over_the_methods": [-7.6, -5.9], "free_energy_of_reaction_eV": 2.1}}}}, {"cell": 3, "atoms_M_and_X": [27, 108], "chosen_for": "a low top and low products", "outcome": "The path has one saddle. The barrier counts from another minimum of the molecule's, which lies 0.82 eV under the path's start. That minimum was found close by in another search, which may not be among these runs.", "over_the_free_gas_and_the_bare_film_eV": {"before the top": {"r²SCAN+rVV10": -0.64, "r²SCAN": -0.32, "rev-vdW-DF2": -0.63, "PBE0-D3(BJ)": -0.67}, "top": {"r²SCAN+rVV10": 1.19, "r²SCAN": 1.52, "rev-vdW-DF2": 1.32, "PBE0-D3(BJ)": 1.14}, "products": {"r²SCAN+rVV10": -2.49, "r²SCAN": -2.16, "rev-vdW-DF2": -2.02, "PBE0-D3(BJ)": -2.7}}, "barrier_eV": {"r²SCAN+rVV10": 1.83, "r²SCAN": 1.83, "rev-vdW-DF2": 1.95, "PBE0-D3(BJ)": 1.81}, "r²SCAN+rVV10": {"zero-point_energies_to_add_eV": {"before the top": 0.05, "top": -0.04, "products": 0.17}, "top's_imaginary_wavenumber_with_the_rest_of_the_film_held_per_cm": 1077, "bare_film": {"M's_neighbours_Å": "O 1.65, O 1.68, N 1.76, C 1.98", "X's_neighbours_Å": "H 1.10, H 1.11, Si 1.98, Si 1.98", "angles_at_X_from_M_degrees": [97, 109, 140], "distances_Å": {"M–X": 1.98}, "Bader_charges": {"M": 3.04, "X": -1.33}, "gap_at_Γ_eV": {"r²SCAN+rVV10": 4.68, "PBE0-D3(BJ)": 6.46}}, "before the top": {"distances_Å": {"M–X": 1.97, "M–Y": 4.69, "Y–H": 1.34, "X–H": 4.02}, "Bader_charges": {"M": 3.04, "X": -1.34, "Y": 0.02, "H": 0.0}, "Y's_neighbours_Å": "H 1.34, H 1.34", "gap_at_Γ_eV": {"r²SCAN+rVV10": 4.59, "PBE0-D3(BJ)": 6.25}}, "top": {"distances_Å": {"M–X": 2.3, "M–Y": 2.57, "Y–H": 1.55, "X–H": 1.5}, "Bader_charges": {"M": 2.92, "X": -1.17, "Y": -0.33, "H": 0.28}, "gap_at_Γ_eV": {"r²SCAN+rVV10": 3.65, "PBE0-D3(BJ)": 5.18}}, "products": {"distances_Å": {"M–X": 3.51, "M–Y": 2.14, "Y–H": 2.55, "X–H": 1.09}, "Bader_charges": {"M": 3.09, "X": -0.81, "Y": -0.64, "H": 0.06}, "Y's_neighbours_Å": "H 1.35, Si 2.14", "gap_at_Γ_eV": {"r²SCAN+rVV10": 4.76, "PBE0-D3(BJ)": 6.55}}, "atoms_about_M_at_the_top_Å": "Si(M) 0.00 0.00 0.00; O 1.46 -0.24 0.69; O -0.46 -1.12 -1.14; N 0.31 1.33 -1.15; H(H) -1.02 -0.11 1.93; C(X) -0.72 1.35 1.71; H 0.33 1.57 1.94; S(Y) -0.92 -1.64 1.74; H -1.08 2.16 1.06; H -2.18 -1.68 1.27; O -3.42 2.16 0.90; Si -1.47 2.07 3.35; O -0.86 3.59 3.26", "rates": {"25 °C": {"log10_prefactor_per_s": 13.4, "log10_rate_once_there_per_s": -17.5, "log10_rate_at_1_bar_per_s": -17.5, "its_range_over_the_methods": [-20.0, -17.2], "free_energy_of_reaction_eV": -1.86}, "400 °C": {"log10_prefactor_per_s": 12.6, "log10_rate_once_there_per_s": -1.1, "log10_rate_at_1_bar_per_s": -3.4, "its_range_over_the_methods": [-5.8, -3.0], "free_energy_of_reaction_eV": -1.28}, "900 °C": {"log10_prefactor_per_s": 12.3, "log10_rate_once_there_per_s": 4.5, "log10_rate_at_1_bar_per_s": 0.7, "its_range_over_the_methods": [-0.7, 0.9], "free_energy_of_reaction_eV": -0.54}}}, "doubts": ["Some of these results are doubtful; see the notes after them."], "notes_on_the_results": {"doubts": ["With the gas taken from the path's start, the film relaxes to a form 0.72 eV over its first, so energies over the bare film may be too high by as much, and the barrier off by as much."]}}], "run_times": ["r²SCAN+rVV10 relaxation of the film alone, in VASP, 3 runs (122 atoms): 182 to 243 s each on 16 vCPUs (AMD EPYC, Intel Xeon).", "a search for the reaction's paths with the learned potential PET-MAD and D3(BJ), 3 runs (125 atoms): 3,811 to 7,051 s each on 8 vCPUs (AMD EPYC).", "r²SCAN+rVV10 search for the saddle and its two sides, in VASP, with the learned potential PET-MAD choosing the steps, 6 runs (125 atoms): 1,485 to 19,027 s each on 16 vCPUs (AMD EPYC, Intel Xeon).", "r²SCAN+rVV10 relaxation of the products, in VASP, with the learned potential PET-MAD choosing the steps, 6 runs (125 atoms): 183 to 321 s each on 16 vCPUs (AMD EPYC, Intel Xeon).", "single points in r²SCAN+rVV10, then rev-vdW-DF2, then r²SCAN, then PBE0-D3(BJ), in VASP, 19 runs (3 to 125 atoms): 213 to 3,045 s each on 16 vCPUs (AMD EPYC, Intel Xeon).", "r²SCAN+rVV10 vibrations of the reacting atoms, by finite differences, in VASP, 20 runs (122 to 125 atoms): 637 to 3,024 s each on 16 vCPUs (AMD EPYC, Intel Xeon).", "r²SCAN+rVV10 single points with no spin, opposed spins and as a triplet, in VASP, 10 runs (125 atoms): 504 to 1,983 s each on 16 vCPUs (AMD EPYC, Intel Xeon).", "r²SCAN+rVV10 relaxation of the film once the gas is taken out, in VASP, with the learned potential PET-MAD choosing the steps, 5 runs (122 atoms): 219 to 298 s each on 16 vCPUs (AMD EPYC, Intel Xeon).", "r²SCAN+rVV10 relaxation and vibrations of the free gas, in VASP (3 atoms): 383 s on 16 vCPUs (AMD EPYC)."]}